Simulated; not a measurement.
{"series": "The midpoint of the slip by 1/3[1 -1 0 0] on (0 0 0 1) in hcp Co with a guest on a twelfth of the sites of Co", "what_changes": "the guest", "about": "These values are gathered from the members' own records, and the series may have further members that aren't given here. A pair of members is compared in the methods that have both. The methods disagree on it if two put it in opposite orders, each by more than any stated margin, and it's otherwise too close to tell if one is within that margin. Signs are counted likewise. A percentage is null where the mean size is within the margin. Agreement between methods doesn't show that they're right.", "quantities": [{"quantity": "the fault's energy, in mJ/m²", "methods_and_checks": ["The energy of slip hasn't been checked against measurements."], "members": [{"member": "none"}, {"member": "Ni"}, {"member": "Ru"}, {"member": "W"}, {"member": "Ir"}, {"member": "Pt"}]}]}